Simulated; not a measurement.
{"material": "amorphous SiO₂/largely crystalline HfO₂ with an oxide layer of 50% Sr and 50% Ta", "family": "dipole layers between amorphous silica and largely crystalline hafnia", "design": {"dopant": "Ta", "codopant": "Sr", "share": 50}, "added_cations_1e14_per_cm2": {"Sr": 3.63, "Ta": 3.63}, "method": "Learned potentials made this structure. NEP89 quenched the two films, and PET-MAD relaxed them, and then, with every mass set to 25 u, melted the middle of the stack at 5000 K, held it at 3200 K for 4.5 ps, cooled it to 1400 K in 9 ps and then to 100 K, and relaxed it. r²SCAN at 500 eV (PAW, Γ point, dipole correction) then relaxed it for up to 12 steps, towards 0.12 eV/Å. Atoms tagged 0 stayed where the potentials put them, and those tagged 2 moved as one body. The undoped stacks' and crystalline oxides' values were calculated beforehand in the DFT code, with the same PAW files. A threshold shift is the vacuum step of a blank, which is the same stack with a layer of HfO₂, less this stack's.", "check_against_measurements": "This method missed its check: for six elements, differences between mean shifts were 0.32 V off, where 0.25 was allowed and predicting no change gives 0.44. That supports a large change's direction, and not its size. The other quantities are unchecked. Measured with Sr alone, in other stacks: the most negative of five caps of unknown dose (Kirsch et al., Applied Physics Letters, 2008), whose shifts were 0.25 to 0.6 V in size (Sivasubramani et al., VLSI Symposium 2007).", "limits": "There is no silicon channel, gate metal or fixed charge, and the layer was put at the interface by hand. The potentials have no explicit long-range electrostatics. PET-MAD's energies favour large dipoles more than r²SCAN's do, so it probably exaggerates differences between layers. The slab's free faces can set its gap. The melt's height is fixed by an assumed volume for each oxide, which the added thickness mostly repeats.", "note": "This is one small glass. Its step scatters from glass to glass by 0.6 to 1.2 V, depending on the layer, so only the mean of many is a prediction. A state's shares are as the DFT code divides it among the atoms, and another division would give other shares.", "zero_of_the_shifts": "The blank only adds HfO₂ to HfO₂, which should shift nothing, yet its vacuum step lies 0.26 ± 0.05 V from that of the stack with no layer, for an unknown cause. So the zero of these shifts is unsure by about that much, and those from the blank were mostly more negative than the measured ones.", "threshold_shift_of_all_cells_V": {"mean": -0.627, "standard_error": 0.074, "cells": 128, "mean_from_the_stack_with_no_layer": -0.362}, "r2SCAN": {"vacuum_step_hafnia_less_silica_eV": 0.611, "slab_gap_eV": 3.144, "highest_filled_state_shares": {"Si": 0.0, "O": 0.95, "Hf": 0.05, "Sr": 0.0, "Ta": 0.0}, "lowest_empty_state_shares": {"Si": 0.33, "O": 0.65, "Hf": 0.0, "Sr": 0.02, "Ta": 0.0}, "threshold_shift_V": -2.212, "largest_force_left_eV_per_angstrom": 0.066, "dopants": {"Sr": {"effective_coordination_number": 5.22, "oxygen_bond_angstrom": 2.551, "share_of_its_oxygens_on_Si": 0.32, "share_of_its_oxygens_on_Hf": 0.45}, "Ta": {"effective_coordination_number": 5.09, "oxygen_bond_angstrom": 1.943, "share_of_its_oxygens_on_Si": 0.12, "share_of_its_oxygens_on_Hf": 0.47}}, "Si_O_Si_bridges": 43, "oxygens_on_one_Si": 9, "O_O_bonds": 0}, "structure_from_the_learned_potentials": {"cell_angstrom": [10.5, 10.5, 29.0], "elements": "Si Si Si Si O Si O O O O O O O O Si O Si O O O O Si Si O Si O Si Si O Si O Si O O Si O O Si Si O Si O O O Si O Si O O O O O O O O Si O O O Si O O O O O O Si O O O Si O O O O Hf Hf Hf O O Hf O Hf O Hf O O Hf O O Hf Hf O O Hf Hf O O Hf Hf O O O O Hf O O Hf O Hf O O Hf O O O O O O O Hf O O O O Hf Hf O O O O O Hf Hf O O O O O O O O Hf Hf O Sr O O O O O O Ta Sr Sr O O O Ta O Ta Sr O O O Ta", "tags": "1011010101001010100110011001000000101001000111001101111100101101010111101222222221111221111221211111112211122121212122121112112122111222121222221111111111111111111111", "positions_angstrom": [[6.844, 3.499, 14.406], [0.029, 0.477, 6.053], [5.167, 2.474, 11.979], [1.196, 1.049, 9.589], [0.359, 4.674, 5.413], [8.913, 2.265, 10.707], [9.82, 3.483, 7.436], [7.831, 1.099, 11.078], [0.684, 6.24, 7.623], [6.342, 2.752, 13.026], [0.181, 1.954, 5.401], [3.672, 9.9, 7.705], [9.224, 3.319, 11.863], [10.15, 7.222, 5.424], [4.517, 3.902, 9.408], [7.643, 7.976, 5.502], [10.049, 6.632, 8.704], [6.54, 6.491, 7.3], [8.519, 3.264, 5.133], [5.841, 10.372, 9.515], [10.452, 5.17, 13.496], [5.299, 6.483, 8.312], [2.772, 0.63, 7.103], [3.964, 3.383, 12.553], [7.227, 10.183, 10.435], [7.267, 3.893, 7.355], [9.726, 9.904, 8.574], [2.663, 4.027, 11.823], [4.418, 3.445, 7.804], [9.18, 8.419, 5.929], [9.658, 9.838, 5.253], [4.358, 3.107, 6.234], [4.987, 6.878, 5.222], [2.139, 1.494, 8.331], [1.543, 5.248, 14.029], [1.559, 10.446, 6.261], [4.697, 0.919, 11.948], [0.732, 6.16, 5.993], [6.57, 6.749, 5.712], [5.05, 7.943, 9.029], [3.713, 6.039, 5.884], [9.44, 8.628, 7.548], [3.912, 6.239, 7.488], [5.356, 2.911, 10.395], [4.506, 9.489, 9.155], [6.235, 9.876, 13.851], [8.556, 4.02, 8.31], [9.779, 0.637, 7.497], [4.245, 6.606, 16.076], [10.208, 7.365, 10.041], [2.232, 6.563, 5.492], [10.329, 1.795, 10.04], [5.382, 5.314, 9.416], [7.198, 8.905, 11.377], [8.203, 3.185, 9.59], [9.49, 3.84, 13.37], [7.074, 5.351, 5.062], [8.817, 5.601, 8.633], [10.033, 2.583, 14.223], [9.993, 3.36, 5.824], [8.061, 4.452, 13.827], [1.453, 3.078, 12.286], [3.708, 4.437, 5.536], [0.646, 9.999, 9.35], [3.584, 1.677, 6.145], [2.405, 5.457, 12.614], [7.146, 3.866, 5.73], [3.087, 4.189, 10.215], [2.346, 1.247, 10.662], [8.387, 9.901, 9.355], [3.208, 0.324, 11.644], [5.812, 2.971, 5.5], [5.884, 0.406, 18.141], [0.715, 6.65, 23.885], [7.719, 6.65, 23.878], [4.218, 0.031, 22.408], [5.968, 2.696, 23.508], [7.718, 0.033, 22.409], [5.968, 4.166, 22.116], [9.47, 6.695, 21.923], [9.467, 2.695, 23.515], [9.235, 0.828, 18.046], [4.471, 9.455, 18.549], [6.648, 3.083, 18.594], [1.618, 1.982, 14.073], [5.969, 6.694, 21.922], [9.469, 4.167, 22.124], [9.201, 1.701, 16.131], [9.644, 3.403, 17.05], [8.085, 10.32, 16.181], [7.718, 9.822, 18.238], [7.718, 5.281, 22.405], [7.714, 3.843, 23.936], [0.914, 2.732, 20.019], [0.718, 5.283, 22.411], [0.483, 4.009, 18.543], [1.748, 1.986, 17.74], [0.677, 5.368, 20.331], [7.916, 4.581, 18.247], [2.397, 1.378, 19.744], [4.246, 5.481, 20.354], [3.075, 1.421, 15.462], [2.465, 1.447, 21.926], [2.467, 9.419, 22.124], [9.627, 1.537, 19.89], [0.655, 0.25, 20.343], [2.569, 10.271, 18.476], [0.716, 0.033, 22.411], [5.97, 1.443, 21.925], [5.786, 6.672, 19.716], [2.464, 6.698, 21.927], [9.105, 3.438, 19.501], [4.218, 5.282, 22.407], [2.173, 5.076, 18.164], [4.22, 6.648, 23.881], [8.979, 8.346, 18.558], [9.467, 9.418, 22.119], [4.219, 3.841, 23.934], [4.024, 2.535, 19.312], [5.969, 9.416, 22.118], [5.793, 1.712, 19.694], [7.752, 0.455, 20.156], [7.69, 5.79, 20.042], [0.717, 1.401, 23.886], [2.009, 3.906, 14.815], [9.792, 6.996, 19.8], [2.468, 2.695, 23.511], [8.962, 8.402, 14.256], [7.716, 9.092, 23.936], [0.715, 9.093, 23.936], [1.049, 7.772, 19.49], [6.275, 8.586, 19.296], [2.446, 6.367, 19.698], [2.467, 7.946, 23.512], [4.218, 9.09, 23.935], [0.718, 3.843, 23.938], [5.992, 5.684, 17.964], [7.718, 1.4, 23.885], [2.317, 0.355, 12.974], [4.217, 1.399, 23.88], [2.468, 4.168, 22.122], [9.467, 1.446, 21.929], [5.968, 7.944, 23.508], [9.467, 7.944, 23.509], [3.616, 9.529, 10.596], [10.004, 7.337, 16.343], [5.761, 4.458, 15.167], [7.473, 2.42, 15.405], [3.352, 8.383, 13.881], [1.413, 8.981, 16.196], [6.708, 8.169, 16.644], [3.938, 7.585, 18.982], [2.112, 0.32, 16.653], [5.164, 8.201, 12.457], [8.933, 7.296, 12.193], [4.268, 0.132, 20.288], [1.574, 6.526, 15.025], [6.525, 7.157, 14.281], [6.226, 6.294, 15.986], [0.556, 0.874, 15.57], [2.971, 7.939, 15.545], [3.828, 3.678, 16.981], [7.94, 5.618, 16.388], [3.844, 9.442, 16.535], [9.789, 5.728, 18.248], [7.332, 9.016, 14.954]]}, "structure_after_r2SCAN": {"cell_angstrom": [10.5, 10.5, 29.0], "elements": "Si Si Si Si O Si O O O O O O O O Si O Si O O O O Si Si O Si O Si Si O Si O Si O O Si O O Si Si O Si O O O Si O Si O O O O O O O O Si O O O Si O O O O O O Si O O O Si O O O O Hf Hf Hf O O Hf O Hf O Hf O O Hf O O Hf Hf O O Hf Hf O O Hf Hf O O O O Hf O O Hf O Hf O O Hf O O O O O O O Hf O O O O Hf Hf O O O O O Hf Hf O O O O O O O O Hf Hf O Sr O O O O O O Ta Sr Sr O O O Ta O Ta Sr O O O Ta", "tags": "1011010101001010100110011001000000101001000111001101111100101101010111101222222221111221111221211111112211122121212122121112112122111222121222221111111111111111111111", "positions_angstrom": [[6.934, 3.404, 14.312], [0.029, 0.477, 6.053], [5.217, 2.435, 11.918], [1.22, 0.995, 9.59], [0.359, 4.674, 5.413], [8.928, 2.213, 10.682], [9.82, 3.483, 7.436], [7.853, 1.049, 11.08], [0.684, 6.24, 7.623], [6.424, 2.685, 12.924], [0.181, 1.954, 5.401], [3.672, 9.9, 7.705], [9.302, 3.303, 11.778], [10.15, 7.222, 5.424], [4.548, 3.887, 9.394], [7.643, 7.976, 5.502], [10.058, 6.623, 8.719], [6.54, 6.491, 7.3], [8.519, 3.264, 5.133], [5.853, 10.367, 9.488], [10.522, 5.105, 13.434], [5.299, 6.483, 8.312], [2.772, 0.63, 7.103], [4.044, 3.381, 12.488], [7.231, 10.144, 10.422], [7.267, 3.893, 7.355], [9.726, 9.904, 8.574], [2.716, 3.985, 11.777], [4.418, 3.445, 7.804], [9.18, 8.419, 5.929], [9.658, 9.838, 5.253], [4.358, 3.107, 6.234], [4.987, 6.878, 5.222], [2.139, 1.494, 8.331], [1.611, 5.196, 13.965], [1.559, 10.446, 6.261], [4.724, 0.895, 11.897], [0.732, 6.16, 5.993], [6.57, 6.749, 5.712], [5.065, 7.938, 9.008], [3.713, 6.039, 5.884], [9.44, 8.628, 7.548], [3.912, 6.239, 7.488], [5.404, 2.878, 10.333], [4.522, 9.478, 9.151], [6.251, 9.731, 13.712], [8.556, 4.02, 8.31], [9.779, 0.637, 7.497], [4.348, 6.532, 15.884], [10.232, 7.332, 10.063], [2.232, 6.563, 5.492], [10.341, 1.714, 10.027], [5.401, 5.31, 9.409], [7.211, 8.807, 11.271], [8.222, 3.129, 9.555], [9.572, 3.771, 13.301], [7.074, 5.351, 5.062], [8.817, 5.601, 8.633], [10.106, 2.493, 14.117], [9.993, 3.36, 5.824], [8.137, 4.374, 13.738], [1.525, 3.011, 12.208], [3.708, 4.437, 5.536], [0.671, 9.953, 9.301], [3.584, 1.677, 6.145], [2.456, 5.417, 12.545], [7.146, 3.866, 5.73], [3.116, 4.158, 10.168], [2.397, 1.151, 10.626], [8.373, 9.923, 9.311], [3.254, 0.248, 11.633], [5.812, 2.971, 5.5], [6.003, 0.277, 17.993], [0.842, 6.495, 23.727], [7.846, 6.495, 23.72], [4.345, -0.124, 22.249], [6.095, 2.541, 23.35], [7.845, -0.122, 22.251], [6.095, 4.011, 21.957], [9.597, 6.54, 21.764], [9.594, 2.54, 23.356], [9.362, 0.697, 17.905], [4.593, 9.323, 18.4], [6.76, 2.948, 18.444], [1.694, 1.929, 14.022], [6.096, 6.539, 21.764], [9.596, 4.012, 21.966], [9.289, 1.578, 16.024], [9.746, 3.281, 16.901], [8.145, 10.219, 16.058], [7.832, 9.708, 18.132], [7.846, 5.126, 22.247], [7.841, 3.688, 23.777], [1.034, 2.603, 19.882], [0.845, 5.128, 22.252], [0.617, 3.88, 18.398], [1.863, 1.884, 17.616], [0.801, 5.229, 20.168], [8.045, 4.438, 18.096], [2.516, 1.246, 19.614], [4.375, 5.34, 20.188], [3.182, 1.36, 15.343], [2.592, 1.292, 21.767], [2.594, 9.264, 21.966], [9.762, 1.412, 19.752], [0.783, 0.116, 20.177], [2.7, 10.158, 18.326], [0.843, -0.122, 22.253], [6.097, 1.288, 21.767], [5.908, 6.534, 19.57], [2.591, 6.542, 21.769], [9.236, 3.307, 19.337], [4.345, 5.127, 22.248], [2.309, 4.943, 18.021], [4.347, 6.493, 23.722], [9.07, 8.206, 18.417], [9.594, 9.263, 21.961], [4.346, 3.686, 23.775], [4.156, 2.395, 19.195], [6.096, 9.26, 21.96], [5.92, 1.569, 19.559], [7.872, 0.316, 20.0], [7.805, 5.646, 19.866], [0.844, 1.246, 23.728], [2.076, 3.85, 14.731], [9.917, 6.85, 19.648], [2.595, 2.54, 23.353], [9.054, 8.38, 14.15], [7.843, 8.937, 23.777], [0.842, 8.938, 23.778], [1.163, 7.62, 19.288], [6.39, 8.446, 19.138], [2.574, 6.235, 19.556], [2.594, 7.791, 23.354], [4.346, 8.935, 23.776], [0.845, 3.688, 23.78], [6.089, 5.557, 17.79], [7.845, 1.246, 23.726], [2.346, 0.275, 12.938], [4.344, 1.244, 23.722], [2.595, 4.013, 21.964], [9.594, 1.291, 21.77], [6.095, 7.789, 23.35], [9.594, 7.79, 23.35], [3.66, 9.46, 10.589], [10.108, 7.289, 16.253], [5.84, 4.36, 15.046], [7.557, 2.318, 15.298], [3.393, 8.314, 13.713], [1.524, 8.908, 16.067], [6.753, 8.058, 16.482], [4.054, 7.456, 18.823], [2.238, 0.232, 16.528], [5.222, 7.978, 12.364], [8.928, 7.137, 12.226], [4.4, -0.021, 20.128], [1.651, 6.473, 14.947], [6.695, 7.038, 14.12], [6.34, 6.183, 15.859], [0.656, 0.792, 15.465], [3.079, 7.872, 15.396], [4.03, 3.575, 16.94], [8.056, 5.522, 16.239], [3.96, 9.368, 16.366], [9.913, 5.599, 18.085], [7.392, 8.929, 14.821]]}, "run_times": ["melt and quench of 2 cells with the learned potential PET-MAD, 64 runs (166 atoms): 3,141 to 6,192 s each on 4 vCPUs (AMD EPYC).", "r²SCAN relaxation, 128 runs (166 atoms): 117 to 1,399 s each on 16 vCPUs (AMD EPYC, Intel Xeon).", "HSE06 single point, 4 runs (166 atoms): 472 to 750 s each on 16 vCPUs (AMD EPYC, Intel Xeon)."]}